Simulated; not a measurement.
{"formula": "AgIO2F2", "space_group": "Cmcm", "property": "effective masses", "method": {"name": "r²SCAN+rVV10 without spin–orbit coupling or phonons, as the bare bands' conductivity masses, averaged over each edge's carriers at 300 K", "program": "The DFT code and BoltzTraP2 26.3.1", "known_error": "In our tests against HSE06 with spin–orbit coupling, r²SCAN's mean masses were 8% off for the electrons of 12 semiconductors and 13% off for the holes of nine, which were mostly too light."}, "notes": ["A carrier's mass is the harmonic mean over directions.", "The distance to the next band is the least at one k-point, among the states within 0.1 eV of the edge.", "Spin–orbit coupling on its heavy atoms can change the masses markedly.", "Coordinates of k are in the reciprocal axes of the conventional cell.", "The remaining notes are on the crystal's structure and ground state.", "r²SCAN+rVV10 puts Cu's and Ag's filled d levels too high, so such a compound's gap is typically 1 to 2 eV too narrow, and can close.", "With spin–orbit coupling a gap in r²SCAN+rVV10 is usually too narrow, so it needn't be nearer the real one than the gap without."], "structure": {"cell": {"a": 7.491, "b": 7.025, "c": 7.397}, "sites": [["Ag", "4a", 0, 0, 0], ["I", "4c", 0, 0.468, 0.25], ["O", "8f", 0, 0.3081, 0.0605], ["F", "8g", 0.2311, 0.9617, 0.25]], "relaxed_in": "r²SCAN+rVV10", "starting_structure": "a calculated one, made by putting other elements into a structure from the Materials Project or the Crystallography Open Database and relaxing it with the learned potential PET-OMat"}, "values": {"electron_mass_mₑ": 1.2, "electron_masses_by_direction_mₑ": {"along c": 0.86, "along a": 1.1, "along b": 2.0}, "electron_density_of_states_mass_mₑ": 4.2, "effective_density_of_conduction_states_at_300_K_per_cm3": 2.2e+20, "conduction_bottom_at": "zone-boundary point k = (0.5, 0.5, 0)", "distance_to_the_next_conduction_band_eV": 0.0, "hole_mass_mₑ": 2.9, "hole_masses_by_direction_mₑ": {"along b": 1.2, "along c": 10, "along a": 11}, "hole_density_of_states_mass_mₑ": 9.8, "effective_density_of_valence_states_at_300_K_per_cm3": 7.7e+20, "valence_top_at": "zone-boundary point k = (0.5, 0.5, 0)", "distance_to_the_next_valence_band_eV": 0.0}, "ground_state": {"method": "r²SCAN+rVV10", "program": "dft", "energy_above_hull_meV_per_atom": 0, "magnetic_order": "none"}, "run_times": {"this_property": ["r²SCAN+rVV10 single point with band energies, 6 runs (12 atoms, 63 k-points): from 6 s (bands at 55 k-points) to 16 s (bands at 320 k-points) on 16 vCPUs (AMD EPYC), summing to 65 s.", "r²SCAN+rVV10 single point with band energies (12 atoms, 63 k-points, bands at 1 k-point): 12 s on 4 vCPUs (Intel Xeon).", "BoltzTraP2, band interpolation and Boltzmann transport (12 atoms, 4 bands, 672 irreducible k-points): 22 s on 4 vCPUs (AMD EPYC).", "Together these used 20 vCPU-minutes."]}}